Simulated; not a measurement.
{"formula": "BaIrO5", "space_group": "P-1", "property": "vacancy", "of": {"defect": "O vacancy", "site": ["O", "2i", 0.1787, 0.7108, 0.1503], "charge": 0}, "method": {"name": "r²SCAN supercell, relaxed in a fixed cell", "program": "dft", "known_error": "In 25 pure metals the vacancy's energy was 0.3 eV from the measured one on average and up to 1.1 eV off, and O's in twelve oxides 0.8 eV and up to 1.9; no alloy or metallic compound was checked, and of magnetic compounds only two oxides, whose O vacancies were 0.3 and 0.9 eV too high."}, "notes": ["It is in an antiferromagnetic supercell of 112 atoms that repeats every 11.9 Å.", "Only the neutral defect was calculated, though in a crystal with a gap a charged one may cost less.", "An element's sites are numbered in the order in which the structure lists them.", "The values leave out spin–orbit coupling.", "The remaining notes are on the crystal's structure and ground state.", "r²SCAN can choose the wrong magnetic order, or give one to a crystal that really has none."], "caution": "The crystal's structure or ground state is in some doubt; see the notes after the results.", "values": {"formation_energy_with_its_atom_put_in_its_element_eV": -0.42, "the_same_with_no_atom_moved_eV": 1.62, "element_as": "O₂ molecules", "change_of_net_moment_muB": 0.0}, "structure": {"cell": {"a": 4.829, "b": 5.958, "c": 6.913, "alpha": 78.86, "beta": 83.51, "gamma": 89.91}, "sites": [["Ba", "2i", 0.1154, 0.2105, 0.1823], ["Ir", "2i", 0.4539, 0.6832, 0.3132], ["O", "2i", 0.1787, 0.7108, 0.1503], ["O", "2i", 0.2614, 0.8355, 0.4815], ["O", "2i", 0.2837, 0.396, 0.4865], ["O", "2i", 0.343, 0.0675, 0.8244], ["O", "2i", 0.3587, 0.5126, 0.8224]], "relaxed_in": "r²SCAN", "starting_structure": "a calculated one from the Alexandria database"}, "ground_state": {"method": "r²SCAN", "program": "dft", "energy_above_hull_meV_per_atom": 127, "magnetic_order": "antiferromagnetic"}, "notes_on_the_results": {"notes": ["Of the sites that DFT relaxed, the cheapest is O1. Since its energy is below zero, the perfect crystal would give up some O to the element.", "Relaxing moves the nearest atom, Ir, by 0.15 Å outwards. The distances that shorten by 0.4 Å or more, to under 3.6 Å, are 1 O–O from 2.92 to 2.49 Å, 1 O–O from 3.59 to 3.04 Å, 1 O–O from 4.18 to 3.14 Å, 1 O–O from 3.77 to 3.29 Å and 1 O–O from 4.83 to 3.53 Å. One further O atom moves by 1.3 Å.", "The crystal's gap in r²SCAN is 0.15 eV, and the vacancy leaves 1.0 electrons in it, about 0.1 eV above the valence band.", "A learned potential (PET-OMat) gave DFT its first guesses, and found no other low minimum by pushing the atoms around this vacancy. From the undistorted crystal, DFT reached the same energy. Also relaxed: O5 from its first guess, at the same energy (its largest move is O's 1.35 Å, its shortest new contact is Ba–O at 2.97 Å and its highest filled level lies about 0.1 eV above the valence band); O5 from the undistorted crystal, 0.25 eV higher (its largest move is O's 0.41 Å and its highest filled level lies about 0.2 eV above the valence band); O4 from its first guess, 0.32 eV higher (its largest move is O's 1.87 Å, its shortest new contact is O–O at 2.63 Å and its highest filled level lies about 0.1 eV above the valence band); O4 from the undistorted crystal, 0.41 eV higher. O2 and O3 don't count, since on relaxing a neighbour moves into the vacancy.", "The remaining notes are on the crystal's structure and ground state.", "In r²SCAN, a gap as narrow as this crystal's is often half the real one, or less."]}, "run_times": {"this_property": ["The learned potential PET-OMat, relaxations of a supercell with a vacancy (111 atoms, 5 defect positions): 6.2 min on 16 vCPUs (AMD EPYC).", "r²SCAN relaxation in a fixed cell, 13 runs (8 k-points, spin-polarised): from 82 s (111 atoms, 6 steps) to 16 min (111 atoms, 15 steps) on 16 vCPUs, summing to 81 min.", "r²SCAN single point, 29 runs (spin-polarised): from 30 s (28 atoms, 32 k-points) to 14 min (111 atoms, 36 k-points) on 16 vCPUs, summing to 81 min.", "Together these used 45 vCPU-hours.", "Its runs, timed or not, include those on the perfect crystal, but not any shared ones behind its element's energy."]}}